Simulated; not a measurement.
{"formula": "CaMgSi2P4", "space_group": "I-4", "property": "infrared spectrum", "method": {"name": "r²SCAN, from the harmonic vibrations at Γ and the Born charges", "program": "dft", "known_error": "In our tests of r²SCAN on 200 measured infrared and Raman lines of 41 crystals, half of the frequencies were within 1.6% and nine in ten within 7%, soft ones worst, but no intensity was compared with a measurement."}, "notes": ["By symmetry, the optical modes are 3A, seen in Raman spectra alone; and 6B + 6E, seen in both Raman and infrared spectra.", "Only a few kinds of bond are examined in naming a mode's motion, so it may also stretch others.", "The lines are at their harmonic, transverse frequencies. Stability away from Γ wasn't calculated. Intensities are areas, averaged over directions and for a mole of the formula as it's written. A relative one has the largest as 100, and is null where symmetry forbids the line. Brackets give the direction of the field that is absorbed. Only the main shares of the kinetic energy are given.", "The remaining notes are on the crystal's structure and ground state.", "The gap in r²SCAN is typically 20 to 30% too narrow, by our tests."], "caution": "Some of these results are doubtful; see the notes after them.", "values": {"infrared_active_lines": 12, "strongest_line_cm-1": 509, "its_intensity_km_per_mol": 1279, "total_intensity_km_per_mol": 4609, "highest_polar_longitudinal_frequency_cm-1": 541, "lines": [{"frequency_cm-1": 101, "symmetry": "B (∥ c)", "relative_intensity": 12, "raman_active": true, "kinetic_energy": "Ca 75%"}, {"frequency_cm-1": 122, "symmetry": "E (⊥ c)", "relative_intensity": 1, "raman_active": true, "kinetic_energy": "P 65%, Ca 21%"}, {"frequency_cm-1": 147, "symmetry": "B (∥ c)", "relative_intensity": 7, "raman_active": true, "kinetic_energy": "Mg 84%"}, {"frequency_cm-1": 191, "symmetry": "E (⊥ c)", "relative_intensity": 4, "raman_active": true, "kinetic_energy": "P 35%, Si 28%, Mg 27%"}, {"frequency_cm-1": 200, "symmetry": "A", "relative_intensity": null, "raman_active": true, "kinetic_energy": "P 100%"}, {"frequency_cm-1": 246, "symmetry": "B (∥ c)", "relative_intensity": 33, "raman_active": true, "kinetic_energy": "P 72%, Si 23%"}, {"frequency_cm-1": 247, "symmetry": "E (⊥ c)", "relative_intensity": 54, "raman_active": true, "kinetic_energy": "P 33%, Ca 33%, Mg 32%"}, {"frequency_cm-1": 276, "symmetry": "E (⊥ c)", "relative_intensity": 29, "raman_active": true, "kinetic_energy": "P 33%, Si 27%, Mg 21%"}, {"frequency_cm-1": 313, "symmetry": "B (∥ c)", "relative_intensity": 0, "raman_active": true, "kinetic_energy": "Si 48%, P 46%"}, {"frequency_cm-1": 316, "symmetry": "A", "relative_intensity": null, "raman_active": true, "kinetic_energy": "P 100%"}, {"frequency_cm-1": 396, "symmetry": "A", "relative_intensity": null, "raman_active": true, "kinetic_energy": "P 100%", "motion": "stretches Si–P"}, {"frequency_cm-1": 404, "symmetry": "B (∥ c)", "relative_intensity": 5, "raman_active": true, "kinetic_energy": "P 56%, Si 44%", "motion": "stretches Si–P"}, {"frequency_cm-1": 465, "symmetry": "E (⊥ c)", "relative_intensity": 87, "raman_active": true, "kinetic_energy": "Si 62%, P 38%", "motion": "stretches Si–P"}, {"frequency_cm-1": 484, "symmetry": "B (∥ c)", "relative_intensity": 27, "raman_active": true, "kinetic_energy": "P 55%, Si 45%", "motion": "stretches Si–P"}, {"frequency_cm-1": 509, "symmetry": "E (⊥ c)", "relative_intensity": 100, "raman_active": true, "kinetic_energy": "Si 54%, P 45%", "motion": "stretches Si–P"}]}, "structure": {"cell": {"a": 6.256, "c": 8.685}, "sites": [["Ca", "2a", 0, 0, 0], ["Mg", "2c", 0, 0.5, 0.25], ["Si", "2b", 0, 0, 0.5], ["Si", "2d", 0, 0.5, 0.75], ["P", "8g", 0.187, 0.2361, 0.6356]], "relaxed_in": "r²SCAN", "starting_structure": "a calculated one from the Open Quantum Materials Database"}, "ground_state": {"method": "r²SCAN", "program": "dft", "energy_above_hull_meV_per_atom": 65, "magnetic_order": "none"}, "notes_on_the_results": {"notes": ["The second strongest line, at 465 cm⁻¹, is 87% as strong as the strongest, so a small error could make them change places.", "The Born charges, as means over directions and each element's atoms, are 2.28 for Ca, 2.42 for Mg, 2.42 for Si and −2.38 for P. A line's dipole needn't follow from the mean Born charges, since their principal values run from 1.85 to 2.71 for Mg and from 1.54 to 3.02 for Si.", "The stiffness against its softest strain is too small, or too uncertain, to tell whether the structure is mechanically stable."]}, "run_times": {"this_property": ["r²SCAN DFPT Γ-point phonons, permittivity and Born charges with their ground state (8 atoms, 108 k-points, further k-points of its own for the field's response): 32 s on 16 vCPUs (Intel Xeon)."]}}